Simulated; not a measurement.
{"formula": "NiCu3", "space_group": "R-3m", "property": "Bader charges", "method": {"name": "r²SCAN, with Bader's analysis of the density", "program": "our DFT code", "known_error": "In our tests on over 100 crystals, our DFT code's and VASP's mean charges of an element differed by 0.01 e in the median, and by about 0.3 e at most, in perchlorates, where our DFT code's match a calculation with all the electrons."}, "notes": ["A Bader charge is not an oxidation state: in a salt it's usually smaller, and in an alloy it also counts how the atoms share the space.", "Our own script averages the atoms' charges, and gives any maximum of the density on a bond between two like atoms of a non-metal or metalloid to those atoms.", "Electrons between the atoms, as in an electride, count as an atom's unless the density has a maximum there."], "structure": {"cell": {"a": 7.968, "c": 2.438}, "sites": [["Ni", "3a", 0, 0, 0], ["Cu", "9e", 0.5, 0, 0]], "relaxed_in": "r²SCAN", "starting_structure": "a calculated one from the Alexandria database"}, "values": {"mean_charges_e": {"Ni": -0.08, "Cu": 0.03}, "mean_basin_volumes_Å3": {"Ni": 11.4, "Cu": 11.1}}, "ground_state": {"method": "r²SCAN", "program": "our DFT code", "energy_above_hull_meV_per_atom": 68, "magnetic_order": "none"}, "notes_on_the_results": {"notes": ["The remaining notes are on the crystal's structure and ground state.", "Another structure of this formula, one built by analogy with a form of PdCu₃, in space group P4/mmm, lies 42 meV per atom below the crystal."]}, "run_times": {"this_property": ["Our DFT code, r²SCAN single point with Bader charges (4 atoms, 5,488 k-points): 29 s on 4 vCPUs (AMD EPYC)."]}}